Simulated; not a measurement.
{"property": "XPS core-level shifts at a defect", "host": "silicon", "formula": "Si", "space_group": "Fd-3m", "defect": "In on a site of Si next to Zn on a site of Si", "symbol": "In_Si–Zn_Si(-1)", "charge": -1, "series": ["Core-level shifts of Zn in silicon", "Core-level shifts of In in silicon", "Core-level shifts of the host's atoms around a guest on a site of Si next to Zn on a site of Si in silicon"], "method": "Every value is calculated by DFT, and not measured, in the plane-wave PAW program VASP 6.6.1. The cell has 216 sites, on a lattice from r²SCAN in our DFT code, with one mean-value k-point, a cutoff of 320 eV, a finer grid for the density than usual and the PAW files In_d, Si_GW and Zn. The start is the lowest state of this charge in an earlier search of many sites, shapes and spins, in r²SCAN and HSE06. Its relaxation is in the meta-GGA r²SCAN, as a closed shell. That state's bonds, charges and core levels are used to choose at most three atoms, within 5.5 Å of the defect. On that structure, r²SCAN, the screened hybrid HSE06 and the GGA PBEsol give each one's binding energy as the difference of two total energies (ΔSCF), without and with a whole core hole. Its electron leaves the cell, the valence electrons relax, and the atoms and the other core electrons are held. The hole has no spin, and there is no spin–orbit coupling. Such an energy holds a constant of the PAW file, so only its shift is given, from a reference in the same supercell. Our own code aligns each cell with the perfect one by its far atoms' core levels, and takes out the potential of a charged defect's images, as Kumagai and Oba's point charges (Phys. Rev. B 89, 195205) in the crystal's calculated static permittivity. The warm-ups start from neutral atoms' density, which in a charged cell draws a harmless warning from VASP's mixer (BRMIX).", "definitions": "A positive shift is to a higher binding energy. It's that between two peaks of one sample, with one Fermi level, in the limit of few defects. A defect that moves the Fermi level also moves all the peaks together, which isn't counted. A charged defect's own potential is counted, with no screening by free carriers or by a nearby defect of the other sign. The initial-state part is from the Kohn–Sham core level in the ground state, and the screening part is the rest, which is negative where the electrons screen the hole better than at the reference. The final state is the one that an SCF with a closed shell reached, and there are no satellites, widths or intensities. Few atoms lie beside a dilute defect, so a shift doesn't show that its peak could be seen. A small v is a vacancy.", "lab_check": "This method missed its lab check, whose mark was a mean miss of 25%. On 36 shifts of a host's atom with one or two known bonds changed, r²SCAN's mean miss was 0.63 eV, or 56% of the measured shifts' mean size (59% in HSE06 and 52% in PBEsol). Of the 34 that were measured at 0.3 eV or more, it gave 33 the right sign and 1 almost no shift, but it gave the smaller shift of Si–H in silicon the wrong sign. All are lines of O, C, Si, Ge or As, so no metal's line was checked, and none was measured at a lone defect in a bulk crystal. They are of the same bond at a surface, at an interface or in a film, where its strain, screening and charge differ. Our shift was too large in 13 of the 14 where our defect was charged (mostly O–H), and too small in 15 of the 22 where it was neutral. On 6 shifts between two forms of a guest, mostly in heavily doped or implanted samples, r²SCAN's mean miss was 2.55 eV (89%), with every sign right. Most of that miss is from two shifts in SiO₂ between forms of opposite charge, which it made about 2.5 times too large.", "known_error": "In our tests in r²SCAN, a cell about twice as large moved 35 shifts at 16 charged defects by a mean 0.02 eV (1.5% of their mean size) and at most 0.08, and 12 shifts at 6 neutral ones by a mean 0.04 eV (6%) and at most 0.15, at a deep defect in silicon. A cutoff of 600 eV with harder PAW files for the light elements moved 20 shifts by a mean 0.01 eV (0.7%). Like atoms' core levels in the perfect cells differ by up to 0.04 eV, and mostly by under 0.01, so a shift of under 0.1 eV means little. Searching 61 defects again, with three times the random moves, found a lower state at 7 of their 183 stable charges (4%).", "notes": ["With one k-point, atoms that should be alike beside a deep defect in silicon can differ in their places and shifts, and the most shifted of them is the one given. ", "In our tests on a few gas molecules, the frozen core of this PAW file for Si made Si 2p shifts about 10% larger than all-electron ΔSCF's in PySCF with bonds to F or Cl, and about 20% with bonds to O."], "lines": [{"line": "Zn 2p", "atom": "Zn1", "which": "the defect's own Zn", "neighbours_in_r²SCAN": "3 Si at 2.32 Å and 1 In at 2.85 Å", "against": "the line of Zn_Si(-2) in the same crystal", "note": "With the hole the far atoms feel only part of the charge that they do of a hole in the perfect crystal (75% in PBEsol). So some charge may have fallen towards that hole, or another final state may lie close by, and this shift is less sure.", "shift_eV": {"r²SCAN": 1.04, "HSE06": 1.12, "PBEsol": 0.87}, "agreement_between_methods": "The three methods agree on the sign. They span 0.25 eV, or 25% of their mean size.", "parts_in_r²SCAN_eV": {"initial_state": 0.85, "screening": 0.19}, "alignment_and_images_included_in_r²SCAN_eV": 0.24, "reference_sites_in_r²SCAN": [{"neighbours": "4 Si at 2.34 Å"}]}, {"line": "In 3d", "atom": "In2", "which": "the defect's own In", "neighbours_in_r²SCAN": "3 Si at 2.52 Å and 1 Zn at 2.85 Å", "against": "the line of In_Si(-1) in the same crystal", "note": "With the hole the far atoms feel only part of the charge that they do of a hole in the perfect crystal (70% in r²SCAN and 61% in PBEsol). So some charge may have fallen towards that hole, or another final state may lie close by, and this shift is less sure.", "shift_eV": {"r²SCAN": 0.7, "HSE06": 0.81, "PBEsol": 0.56}, "agreement_between_methods": "The three methods agree on the sign. They span 0.25 eV, or 36% of their mean size.", "parts_in_r²SCAN_eV": {"initial_state": 0.7, "screening": 0.0}, "alignment_and_images_included_in_r²SCAN_eV": -0.02, "reference_sites_in_r²SCAN": [{"neighbours": "4 Si at 2.52 Å"}]}, {"line": "Si 2p", "atom": "Si3", "which": "the Si whose bonds the defect changes most, or one of several such, which is on or near a site of its own, 2.3 Å from the nearest part of the defect", "neighbours_in_r²SCAN": "1 Zn at 2.32 Å and 3 Si at 2.33 to 2.36 Å", "against": "the line of Si in the perfect crystal", "shift_eV": {"r²SCAN": -0.86, "HSE06": -0.87, "PBEsol": -0.79}, "agreement_between_methods": "The three methods agree on the sign. They span 0.08 eV, or 10% of their mean size.", "parts_in_r²SCAN_eV": {"initial_state": -0.81, "screening": -0.05}, "alignment_and_images_included_in_r²SCAN_eV": -0.21, "reference_sites_in_r²SCAN": [{"neighbours": "4 Si at 2.36 Å"}]}], "structure_in_r²SCAN": {"shape": "One Zn lies 0.42 Å from a 4-fold site of Si, with 3 Si at 2.32 Å and 1 In at 2.85 Å. One In lies on a 4-fold site of Si, with 3 Si at 2.52 Å and 1 Zn at 2.85 Å. Those two atoms are 2.85 Å apart.", "largest_force_eV_per_Å": 0.01, "triplet_above_the_closed_shell_at_this_structure_and_k_point_eV": 0.83, "nearest_and_most_shifted_atoms": {"columns": "atom, x, y and z (Å from the defect's middle), and initial-state shift (eV; In 3d, Si 2p and Zn 2p) from its own site in the perfect crystal, or for one of the defect's own atoms from its reference", "rows": ["Zn1 0.824 -0.816 -0.825 +0.85", "In2 -0.824 0.816 0.826 +0.70", "Si3 1.946 0.873 -1.947 -0.81", "Si4 -0.880 -1.928 -1.937 -0.77", "Si5 1.936 -1.927 0.880 -0.76", "Si6 -2.217 -0.755 2.217 -0.56", "Si7 0.762 2.207 2.206 -0.53", "Si8 -2.205 2.206 -0.761 -0.53", "Si9 3.282 -3.276 -0.534 -0.20", "Si10 0.534 -3.277 -3.283 -0.20", "Si11 3.291 -0.529 -3.292 -0.25", "Si12 -0.743 3.497 3.495 -0.12", "Si13 -3.494 3.496 0.743 -0.12", "Si14 -3.502 0.745 3.502 -0.15", "Si15 0.596 2.176 -3.336 -0.36", "Si16 3.335 2.176 -0.596 -0.36"]}, "references": {"In_Si(-1)": "One In lies on a 4-fold site of Si, with 4 Si at 2.52 Å.", "Zn_Si(-2)": "One Zn lies on a 4-fold site of Si, with 4 Si at 2.34 Å."}, "primitive_cell_Å": ["0.0000 2.7221 -2.7221", "-2.7221 -2.7221 0.0000", "0.0000 2.7221 2.7221"], "supercell_matrix": [[-3, -6, -3], [-3, 0, 3], [-3, 0, -3]], "nearest_image_Å": 16.3}, "run_times": ["r²SCAN relaxation in VASP, with core levels and a triplet's single point, 3 runs (216 atoms): 1,102 to 1,458 s each on 16 vCPUs (AMD EPYC).", "r²SCAN relaxation of the perfect cell in VASP, with core levels (216 atoms): 389 s on 16 vCPUs (AMD EPYC).", "r²SCAN single point in VASP, and its Bader charges in critic2 (216 atoms): 1,097 s on 16 vCPUs (AMD EPYC).", "r²SCAN single points without a core hole and with each, in VASP, from a semilocal warm-up, 4 runs (216 atoms): 480 to 2,996 s each on 16 vCPUs (AMD EPYC).", "HSE06 single point without a core hole, in VASP, from a semilocal warm-up, 4 runs (216 atoms): 1,147 to 1,263 s each on 16 vCPUs (AMD EPYC).", "HSE06 single point with a core hole, in VASP, from a semilocal warm-up, 6 runs (216 atoms): 831 to 1,680 s each on 16 vCPUs (AMD EPYC, Intel Xeon).", "PBEsol single points without a core hole and with each, in VASP, from a semilocal warm-up, 4 runs (216 atoms): 338 to 1,676 s each on 16 vCPUs (AMD EPYC, Intel Xeon).", "PBEsol single point without a core hole, in VASP, from a semilocal warm-up (216 atoms): 176 s on 16 vCPUs (AMD EPYC)."]}